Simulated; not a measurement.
{"material": "amorphous SiO₂/largely crystalline HfO₂ with an oxide layer of 75% La and 25% Ac", "family": "dipole layers between amorphous silica and largely crystalline hafnia", "design": {"dopant": "Ac", "codopant": "La", "share": 75}, "added_cations_1e14_per_cm2": {"Ac": 1.81, "La": 5.44}, "method": "Learned potentials made this structure. NEP89 quenched the two films, and PET-MAD relaxed them, and then, with every mass set to 25 u, melted the middle of the stack at 5000 K, held it at 3200 K for 4.5 ps, cooled it to 1400 K in 9 ps and then to 100 K, and relaxed it. r²SCAN at 500 eV (PAW, Γ point, dipole correction) then relaxed it for up to 12 steps, towards 0.12 eV/Å. Atoms tagged 0 stayed where the potentials put them, and those tagged 2 moved as one body. The undoped stacks' and crystalline oxides' values were calculated beforehand in the DFT code, with the same PAW files. A threshold shift is the vacuum step of a blank, which is the same stack with a layer of HfO₂, less this stack's.", "check_against_measurements": "This method missed its check: for six elements, differences between mean shifts were 0.32 V off, where 0.25 was allowed and predicting no change gives 0.44. That supports a large change's direction, and not its size. The other quantities are unchecked. No measured shift was compared for Ac.", "limits": "There is no silicon channel, gate metal or fixed charge, and the layer was put at the interface by hand. The potentials have no explicit long-range electrostatics. PET-MAD's energies favour large dipoles more than r²SCAN's do, so it probably exaggerates differences between layers. The slab's free faces can set its gap. The melt's height is fixed by an assumed volume for each oxide, which the added thickness mostly repeats.", "note": "This is one small glass. Its step scatters from glass to glass by 0.6 to 1.2 V, depending on the layer, so only the mean of many is a prediction. A state's shares are as the DFT code divides it among the atoms, and another division would give other shares.", "zero_of_the_shifts": "The blank only adds HfO₂ to HfO₂, which should shift nothing, yet its vacuum step lies 0.26 ± 0.05 V from that of the stack with no layer, for an unknown cause. So the zero of these shifts is unsure by about that much, and those from the blank were mostly more negative than the measured ones.", "threshold_shift_of_all_cells_V": {"mean": -0.598, "standard_error": 0.068, "cells": 128, "mean_from_the_stack_with_no_layer": -0.333}, "r2SCAN": {"vacuum_step_hafnia_less_silica_eV": -0.657, "slab_gap_eV": 4.274, "highest_filled_state_shares": {"O": 0.94, "Si": 0.0, "Hf": 0.04, "La": 0.02, "Ac": 0.0}, "lowest_empty_state_shares": {"O": 0.41, "Si": 0.01, "Hf": 0.27, "La": 0.28, "Ac": 0.02}, "threshold_shift_V": -0.359, "largest_force_left_eV_per_angstrom": 0.089, "dopants": {"Ac": {"effective_coordination_number": 5.72, "oxygen_bond_angstrom": 2.559, "share_of_its_oxygens_on_Si": 0.27, "share_of_its_oxygens_on_Hf": 0.73}, "La": {"effective_coordination_number": 5.14, "oxygen_bond_angstrom": 2.422, "share_of_its_oxygens_on_Si": 0.35, "share_of_its_oxygens_on_Hf": 0.69}}, "Si_O_Si_bridges": 42, "oxygens_on_one_Si": 12, "O_O_bonds": 0}, "structure_from_the_learned_potentials": {"cell_angstrom": [10.5, 10.5, 30.0], "elements": "O Si O O O Si Si Si Si O O Si O O O O Si O O O O O O Si O Si O O O O O Si O O O O Si O O Si O O Si O Si Si O O O Si Si Si Si O Si Si O Si O O O Si Si O O O O O O O O O O Hf O O O Hf Hf Hf O O O Hf O O O O Hf Hf Hf Hf O Hf Hf O O O O O Hf Hf O O O Hf Hf Hf O O O O O O O Hf O O O O O O O Hf O O Hf Hf Hf O O Hf O O O O Hf O O O O O O Hf O O La O O O La O O O La La La Ac O O O Ac La O", "tags": "10011101111111000001100011010111011110101011100001010001110100000111000122221112212121111111212211222121222122221112111221121212211122112211221211111111111111111111", "positions_angstrom": [[2.06, 9.609, 12.436], [4.524, 10.298, 5.972], [1.972, 4.996, 6.518], [3.296, 10.238, 10.137], [3.421, 7.037, 13.192], [0.984, 4.374, 15.386], [3.104, 3.962, 7.088], [10.022, 5.85, 11.85], [6.919, 10.108, 10.453], [1.151, 8.774, 10.09], [9.074, 6.04, 13.148], [1.127, 9.064, 13.647], [0.947, 0.858, 10.779], [7.384, 3.102, 10.684], [4.598, 0.019, 7.61], [3.506, 0.895, 5.308], [0.924, 6.164, 6.983], [7.426, 4.479, 6.365], [9.435, 8.549, 8.682], [9.541, 4.447, 11.118], [7.83, 9.341, 11.617], [1.912, 10.171, 6.913], [0.801, 6.593, 8.552], [9.848, 1.529, 6.316], [0.95, 7.441, 13.811], [7.69, 5.651, 14.016], [3.828, 8.836, 5.748], [9.104, 1.156, 12.734], [4.62, 3.964, 6.421], [6.428, 5.601, 12.984], [4.841, 5.431, 10.654], [0.091, 7.726, 9.496], [3.237, 8.404, 8.266], [2.569, 2.392, 12.93], [7.868, 4.22, 14.759], [2.123, 5.072, 14.416], [1.824, 10.051, 10.823], [7.57, 10.186, 7.565], [6.139, 0.809, 11.232], [2.565, 8.672, 6.792], [7.424, 10.074, 14.005], [9.697, 3.078, 6.722], [6.006, 2.422, 11.214], [5.726, 7.72, 11.696], [6.051, 6.203, 11.485], [2.15, 1.126, 6.191], [9.974, 0.565, 7.629], [9.91, 5.659, 6.599], [6.497, 2.114, 6.952], [4.688, 4.317, 9.494], [7.138, 0.727, 6.381], [8.568, 10.107, 12.871], [8.919, 4.444, 7.071], [8.658, 4.427, 8.689], [4.135, 9.626, 8.894], [8.143, 4.44, 10.196], [5.696, 9.416, 9.587], [2.052, 6.289, 13.348], [6.092, 4.233, 8.567], [2.876, 4.955, 18.946], [2.488, 2.455, 7.087], [8.942, 10.105, 8.447], [6.124, 3.7, 7.024], [1.508, 7.546, 6.309], [8.492, 1.073, 5.536], [7.374, 5.803, 10.583], [8.263, 0.265, 9.755], [9.899, 7.04, 10.784], [3.309, 4.565, 8.553], [6.03, 0.002, 5.436], [0.724, 1.404, 5.459], [4.747, 2.868, 10.255], [3.462, 2.72, 22.874], [5.213, 3.836, 23.155], [10.466, 5.246, 22.673], [5.206, 5.207, 24.624], [8.852, 6.584, 20.509], [6.871, 10.083, 20.46], [7.107, 5.635, 20.617], [6.965, 1.253, 24.264], [6.963, 10.497, 22.682], [8.8, 10.274, 16.193], [1.712, 10.457, 24.636], [3.355, 3.506, 20.231], [6.96, 7.97, 22.865], [5.131, 9.195, 21.049], [0.775, 6.804, 19.74], [6.112, 6.984, 19.701], [2.682, 8.56, 16.79], [3.481, 10.264, 20.406], [9.773, 8.153, 19.406], [1.264, 5.871, 17.892], [3.451, 5.247, 22.673], [8.53, 0.68, 17.889], [8.716, 3.835, 23.158], [8.709, 5.21, 24.625], [6.968, 9.778, 18.475], [6.742, 1.898, 17.588], [8.718, 10.458, 24.634], [5.213, 10.458, 24.638], [5.21, 9.088, 23.165], [6.405, 2.615, 19.498], [3.46, 10.496, 22.681], [3.271, 9.702, 18.372], [10.465, 2.72, 22.876], [3.456, 6.498, 24.258], [1.713, 3.838, 23.161], [10.353, 5.114, 20.582], [10.464, 10.498, 22.677], [10.459, 7.972, 22.868], [5.216, 2.4, 24.684], [1.705, 7.651, 24.688], [1.681, 9.597, 20.969], [5.75, 5.398, 16.962], [5.286, 3.839, 20.945], [3.464, 1.251, 24.264], [7.965, 1.35, 19.973], [7.208, 4.403, 19.058], [2.607, 1.598, 20.109], [1.716, 2.4, 24.692], [5.211, 7.648, 24.686], [10.014, 9.402, 13.436], [8.741, 4.013, 21.103], [6.958, 6.501, 24.254], [1.716, 9.442, 15.124], [6.956, 5.246, 22.669], [4.198, 2.456, 13.895], [8.711, 9.088, 23.161], [10.465, 1.249, 24.265], [5.754, 2.844, 12.74], [4.59, 8.873, 16.089], [4.015, 4.558, 17.149], [6.967, 2.721, 22.871], [8.706, 7.65, 24.685], [3.095, 6.621, 16.999], [1.499, 3.868, 21.041], [1.709, 9.088, 23.162], [3.458, 7.971, 22.874], [0.816, 7.905, 17.43], [1.901, 4.088, 16.713], [1.71, 5.208, 24.635], [8.714, 2.401, 24.691], [5.274, 0.985, 20.017], [10.459, 6.502, 24.258], [8.682, 7.451, 17.886], [10.318, 4.621, 18.64], [6.187, 7.564, 17.548], [10.044, 10.179, 18.855], [1.11, 5.554, 12.155], [4.291, 3.094, 15.77], [8.424, 4.615, 17.118], [0.041, 5.583, 16.06], [8.677, 9.197, 20.936], [4.597, 0.671, 14.516], [9.534, 8.118, 15.744], [0.259, 1.026, 20.621], [0.528, 2.57, 12.167], [4.727, 0.868, 16.99], [7.603, 6.817, 15.162], [4.493, 3.052, 18.501], [0.156, 3.244, 14.582], [5.05, 8.915, 13.564], [8.424, 1.912, 14.85], [9.195, 2.38, 17.029]]}, "structure_after_r2SCAN": {"cell_angstrom": [10.5, 10.5, 30.0], "elements": "O Si O O O Si Si Si Si O O Si O O O O Si O O O O O O Si O Si O O O O O Si O O O O Si O O Si O O Si O Si Si O O O Si Si Si Si O Si Si O Si O O O Si Si O O O O O O O O O O Hf O O O Hf Hf Hf O O O Hf O O O O Hf Hf Hf Hf O Hf Hf O O O O O Hf Hf O O O Hf Hf Hf O O O O O O O Hf O O O O O O O Hf O O Hf Hf Hf O O Hf O O O O Hf O O O O O O Hf O O La O O O La O O O La La La Ac O O O Ac La O", "tags": "10011101111111000001100011010111011110101011100001010001110100000111000122221112212121111111212211222121222122221112111221121212211122112211221211111111111111111111", "positions_angstrom": [[1.897, 9.494, 12.485], [4.524, 10.298, 5.972], [1.972, 4.996, 6.518], [3.263, 10.17, 10.169], [3.219, 6.742, 13.295], [0.39, 4.245, 15.386], [3.104, 3.962, 7.088], [9.812, 5.82, 11.881], [6.873, 10.083, 10.367], [1.144, 8.675, 10.116], [8.805, 6.024, 13.149], [0.865, 8.99, 13.662], [0.868, 0.751, 10.753], [7.242, 3.13, 10.689], [4.598, 0.019, 7.61], [3.506, 0.895, 5.308], [0.924, 6.164, 6.983], [7.426, 4.479, 6.365], [9.435, 8.549, 8.682], [9.347, 4.427, 11.139], [7.76, 9.198, 11.424], [1.912, 10.171, 6.913], [0.801, 6.593, 8.552], [9.848, 1.529, 6.316], [0.778, 7.379, 13.918], [7.382, 5.551, 13.936], [3.828, 8.836, 5.748], [8.867, 1.005, 12.655], [4.62, 3.964, 6.421], [6.208, 5.495, 12.824], [4.724, 5.461, 10.571], [0.049, 7.682, 9.518], [3.237, 8.404, 8.266], [2.358, 2.33, 12.846], [7.472, 4.114, 14.672], [1.647, 4.956, 14.568], [1.773, 9.966, 10.853], [7.57, 10.186, 7.565], [6.085, 0.778, 11.128], [2.565, 8.672, 6.792], [7.212, 9.813, 13.823], [9.697, 3.078, 6.722], [5.902, 2.377, 11.223], [5.54, 7.733, 11.668], [5.912, 6.235, 11.392], [2.15, 1.126, 6.191], [9.974, 0.565, 7.629], [9.91, 5.659, 6.599], [6.497, 2.114, 6.952], [4.66, 4.299, 9.479], [7.138, 0.727, 6.381], [8.38, 9.944, 12.733], [8.919, 4.444, 7.071], [8.658, 4.427, 8.689], [4.135, 9.626, 8.894], [7.998, 4.457, 10.155], [5.678, 9.359, 9.507], [1.782, 6.14, 13.474], [6.092, 4.233, 8.567], [2.06, 4.89, 18.959], [2.488, 2.455, 7.087], [8.942, 10.105, 8.447], [6.124, 3.7, 7.024], [1.508, 7.546, 6.309], [8.492, 1.073, 5.536], [7.247, 5.85, 10.483], [8.235, 0.295, 9.725], [9.806, 6.992, 10.778], [3.309, 4.565, 8.553], [6.03, 0.002, 5.436], [0.724, 1.404, 5.459], [4.666, 2.86, 10.247], [2.493, 2.606, 22.828], [4.243, 3.723, 23.109], [9.497, 5.133, 22.627], [4.237, 5.094, 24.578], [7.949, 6.47, 20.477], [5.92, 9.955, 20.409], [6.176, 5.574, 20.58], [5.996, 1.14, 24.218], [5.994, 10.383, 22.636], [8.006, 10.158, 16.207], [0.742, 10.344, 24.59], [2.453, 3.4, 20.181], [5.991, 7.857, 22.819], [4.175, 9.096, 21.019], [-0.114, 6.682, 19.702], [5.274, 6.986, 19.673], [2.031, 8.416, 16.78], [2.542, 10.162, 20.36], [8.904, 8.07, 19.45], [0.492, 5.763, 17.878], [2.482, 5.134, 22.627], [7.657, 0.592, 17.868], [7.747, 3.722, 23.112], [7.74, 5.096, 24.579], [6.052, 9.73, 18.405], [5.958, 1.883, 17.662], [7.749, 10.344, 24.588], [4.244, 10.345, 24.592], [4.241, 8.975, 23.119], [5.578, 2.536, 19.557], [2.49, 10.382, 22.635], [2.482, 9.568, 18.364], [9.496, 2.607, 22.83], [2.487, 6.385, 24.212], [0.744, 3.724, 23.115], [9.426, 4.996, 20.522], [9.495, 10.384, 22.631], [9.49, 7.858, 22.822], [4.247, 2.287, 24.638], [0.736, 7.537, 24.642], [0.737, 9.476, 20.915], [5.034, 5.294, 16.865], [4.36, 3.756, 20.932], [2.495, 1.137, 24.218], [7.11, 1.212, 19.983], [6.29, 4.357, 19.027], [1.686, 1.488, 20.039], [0.746, 2.286, 24.646], [4.242, 7.534, 24.64], [9.778, 9.231, 13.314], [7.799, 3.883, 21.045], [5.989, 6.387, 24.208], [1.259, 9.511, 15.148], [5.986, 5.133, 22.623], [3.944, 2.399, 13.872], [7.742, 8.975, 23.115], [9.496, 1.136, 24.219], [5.609, 2.679, 12.773], [3.951, 8.747, 16.109], [3.283, 4.463, 17.111], [5.998, 2.608, 22.825], [7.737, 7.537, 24.639], [2.402, 6.474, 17.009], [0.552, 3.726, 20.989], [0.74, 8.975, 23.116], [2.489, 7.858, 22.828], [0.148, 7.784, 17.307], [1.181, 3.911, 16.776], [0.74, 5.095, 24.589], [7.745, 2.287, 24.645], [4.392, 0.907, 20.014], [9.49, 6.389, 24.212], [7.952, 7.408, 17.841], [9.486, 4.516, 18.586], [5.482, 7.46, 17.489], [9.154, 10.087, 18.864], [0.866, 5.473, 12.24], [3.654, 3.022, 15.721], [7.611, 4.484, 17.079], [-0.619, 5.425, 15.999], [7.712, 9.061, 20.91], [4.335, 0.622, 14.502], [8.923, 8.092, 15.674], [-0.658, 0.976, 20.596], [0.29, 2.459, 12.128], [3.963, 0.784, 17.012], [7.103, 6.705, 15.063], [3.661, 2.968, 18.495], [-0.303, 3.091, 14.494], [4.742, 8.746, 13.63], [7.98, 1.752, 14.726], [8.41, 2.244, 16.955]]}, "run_times": ["melt and quench of 2 cells with the learned potential PET-MAD, 64 runs (164 atoms): 1,995 to 6,386 s each on 4 vCPUs (AMD EPYC, Intel Xeon).", "r²SCAN relaxation, 128 runs (164 atoms): 280 to 3,078 s each on 16 vCPUs (AMD EPYC, Intel Xeon).", "HSE06 single point, 4 runs (164 atoms): 790 to 1,304 s each on 16 vCPUs (AMD EPYC, Intel Xeon)."]}